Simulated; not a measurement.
{"formula": "Tl6Si2O7", "space_group": "P-3", "property": "band gap under pressure", "method": {"name": "r²SCAN, from cells of slightly less and more volume with the shape and atoms relaxed, at 0 K", "program": "dft", "known_error": "In our tests of r²SCAN on nine mostly stiff crystals without moments, the gap's dE/d ln V was on average 1.0 eV from the measured one and its dE/dP 7 meV per GPa, though a soft crystal's error per GPa can be many times that."}, "notes": ["The slopes leave out spin–orbit coupling, which can change them.", "The remaining notes are on the crystal's structure and ground state.", "The gap in r²SCAN is typically 20 to 30% too narrow, by our tests."], "values": {"gap_slope_with_pressure_meV_per_GPa": -264, "gap_slope_with_log_volume_eV": 5.4, "least_direct_gap_slope_with_log_volume_eV": 5.67, "hydrostatic_bulk_modulus_GPa": 20.4}, "structure": {"cell": {"a": 9.735, "c": 7.924}, "sites": [["Tl", "6g", 0.0366, 0.3525, 0.1317], ["Tl", "6g", 0.0527, 0.3597, 0.6204], ["Si", "2d", "1/3", "2/3", 0.3333], ["Si", "2d", "1/3", "2/3", 0.9156], ["O", "2d", "1/3", "2/3", 0.1243], ["O", "6g", 0.1489, 0.5549, 0.3887], ["O", "6g", 0.1496, 0.5522, 0.8593]], "relaxed_in": "r²SCAN", "starting_structure": "a calculated one from the Materials Project"}, "ground_state": {"method": "r²SCAN", "program": "dft", "energy_above_hull_meV_per_atom": 0, "band_gap_eV": 1.76, "band_gap_with_spin_orbit_eV": 1.66, "magnetic_order": "none"}, "notes_on_the_results": {"notes": ["With 2% less and more volume (steps of 0.02 in ln V), and the shape and atoms relaxed, the pressure changes by +0.44 and −0.38 GPa, which is a bulk modulus of 20.4 GPa. Each 1% of volume changes a by 0.41% and c by 0.19%.", "The r²SCAN gap changes by −107 meV when squeezed and by +109 meV when stretched, so dE/d ln V is 5.40 eV and dE/dP is −264.3 meV per GPa.", "The least direct gap changes by −112 meV when squeezed and by +115 meV when stretched, so its dE/d ln V is 5.67 eV and its dE/dP is −277.9 meV per GPa."]}, "run_times": {"this_property": ["r²SCAN relaxation in a fixed cell, 5 runs (30 atoms, 80 k-points): from 17 s (1 step) to 40 s (5 steps) on 16 vCPUs (AMD EPYC), summing to 2.4 min.", "r²SCAN single point with band energies, 3 runs (30 atoms, 18 k-points, bands at 28 k-points): 14 to 17 s each on 16 vCPUs (AMD EPYC), summing to 46 s.", "Together these used 50 vCPU-minutes."]}}